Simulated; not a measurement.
{"formula": "NaGaW2O8", "space_group": "P2/c", "property": "electric field gradients and quadrupole couplings", "method": {"name": "r²SCAN", "program": "dft", "known_error": "In our tests on 74 crystals, 83 quadrupole couplings of various elements lay typically 10% from the measured ones, and within 25% four times in five, though small ones can be far off."}, "notes": ["The gradients are for atoms at rest. Vzz is the tensor's principal value of largest size. A coupling is the size of eQVzz/h, for the isotope's tabulated quadrupole moment Q (Stone, IAEA, INDC(NDS)-0833, 2021). A site's number counts its element's sites in the structure's order.", "Spin–orbit coupling is left out, which can move the gradients at and beside W. In our tests it moved some heavy elements' by next to nothing, and Bi's in Bi₂Se₃ by over half.", "We haven't compared a gradient at W with measurement, so the known error doesn't cover it.", "The remaining notes are on the crystal's structure and ground state.", "In a wide-gap oxide of Ti, V, Nb, Ta, Mo or W, the gap in r²SCAN is typically 0 to 15% below the measured edge of absorption, by our tests."], "caution": "Some of these results are doubtful; see the notes after them.", "structure": {"cell": {"a": 9.829, "b": 5.728, "c": 4.926, "beta": 90.33}, "sites": [["Na", "2e", 0, 0.1941, 0.25], ["Ga", "2f", 0.5, 0.1654, 0.25], ["W", "4g", 0.2649, 0.3148, 0.7405], ["O", "4g", 0.1466, 0.1189, 0.618], ["O", "4g", 0.1714, 0.4121, 0.0471], ["O", "4g", 0.3768, 0.3752, 0.4232], ["O", "4g", 0.3926, 0.12, 0.9117]], "relaxed_in": "r²SCAN", "starting_structure": "a calculated one from the Materials Project"}, "values": {"sites": {"Na": {"Vzz_1e21_V_per_m2": -0.76, "asymmetry": 0.01, "isotope": "23Na", "quadrupole_coupling_size_MHz": 1.92, "highest_NQR_line_MHz": 0.961}, "Ga": {"Vzz_1e21_V_per_m2": -2.43, "asymmetry": 0.68, "Vzz_axis": "at 40° to its shortest bond (to O)", "isotope": "69Ga", "quadrupole_coupling_size_MHz": 10.0, "highest_NQR_line_MHz": 5.4}, "W": {"Vzz_1e21_V_per_m2": 20.1, "asymmetry": 0.86}, "O1": {"Vzz_1e21_V_per_m2": -2.17, "asymmetry": 0.65, "isotope": "17O", "quadrupole_coupling_size_MHz": 1.34, "highest_NQR_line_MHz": 0.376}, "O2": {"Vzz_1e21_V_per_m2": 2.9, "asymmetry": 0.27, "isotope": "17O", "quadrupole_coupling_size_MHz": 1.8, "highest_NQR_line_MHz": 0.532}, "O3": {"Vzz_1e21_V_per_m2": 6.3, "asymmetry": 0.91, "isotope": "17O", "quadrupole_coupling_size_MHz": 3.9, "highest_NQR_line_MHz": 1.05}, "O4": {"Vzz_1e21_V_per_m2": -5.2, "asymmetry": 0.32, "isotope": "17O", "quadrupole_coupling_size_MHz": 3.22, "highest_NQR_line_MHz": 0.948}}}, "ground_state": {"method": "r²SCAN", "program": "dft", "energy_above_hull_meV_per_atom": 0, "magnetic_order": "none"}, "notes_on_the_results": {"notes": ["By Löwdin's projections, Ga's p orbital along the axis of Vzz holds 0.44 electrons, and the two across it 0.43 each on average. These counts move charge from anions to cations, so they compare only between sites with like neighbours, and to about 0.03 electron. In our tests an imbalance of under 0.2 electron followed the gradient poorly.", "Where the asymmetry is near 1, Vzz's sign and axis say little."]}, "run_times": {"this_property": ["r²SCAN single point with electric field gradients (24 atoms, 144 k-points): 13 s on 16 vCPUs (Intel Xeon).", "r²SCAN single point (24 atoms, 144 k-points): 25 s on 16 vCPUs (Intel Xeon).", "Together these used 10 vCPU-minutes."]}}